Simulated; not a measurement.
{"formula": "MgCdZn2Te4", "space_group": "I-42m", "property": "self-trapping of a carrier as a small polaron", "of": {"carrier": "hole"}, "method": {"name": "r²SCAN+rVV10 supercell at one k-point, searched from several distortions in PBEsol, with the carrier's self-interaction avoided by taking its energy from an orbital of the distorted, neutral cell and its forces from a run with a twentieth of it", "program": "VASP 6.6.1, with our DFT code for the permittivities", "known_error": "In 34 cases in oxides and halides, of which only three were free holes, it agreed with measurement on whether a carrier traps itself."}, "notes": ["A starting distortion around a single atom was calculated for Te, and for no other element.", "The values leave out spin–orbit coupling.", "The remaining notes are on the crystal's structure and ground state.", "The gap in r²SCAN+rVV10 is typically 20 to 30% too narrow, by our tests.", "With spin–orbit coupling a gap in r²SCAN+rVV10 is usually too narrow, so it needn't be nearer the real one than the gap without."], "structure": {"cell": {"a": 6.249, "c": 12.684}, "sites": [["Mg", "2a", 0, 0, 0], ["Cd", "2b", 0, 0, 0.5], ["Zn", "4d", 0, 0.5, 0.25], ["Te", "8i", 0.2469, 0.2469, 0.134]], "relaxed_in": "r²SCAN+rVV10", "starting_structure": "a calculated one from the Alexandria database"}, "values": {"trapping_energy_eV": 0.0}, "ground_state": {"method": "r²SCAN+rVV10", "program": "our DFT code", "energy_above_hull_meV_per_atom": 17, "magnetic_order": "none"}, "notes_on_the_results": {"notes": ["The supercell has 48 atoms, and its images lie 11.7 Å apart. In that cell, at one mean-value k-point, away from Γ, VASP relaxed three starting distortions with PBEsol, in which none bound the hole, and then the likeliest of them with r²SCAN+rVV10. In r²SCAN+rVV10, at that k-point, the undistorted cell's highest filled orbital is 84% on Te, 8% on Zn and 7% on Cd, counting only what lies within spheres about the atoms.", "No self-trapped hole was found. From the likeliest starting structure it spread too far to count as localised in both functionals, even when the forces that it exerts on the atoms were artificially increased. So the trapping energy is given as 0. A large polaron, wider than the cell, isn't ruled out."]}, "run_times": {"this_property": ["Our DFT code, r²SCAN single point, 2 runs (8 atoms): 4 s (36 k-points) and 11 s (147 k-points) on 4 vCPUs.", "Our DFT code, r²SCAN single point with band energies, 2 runs (8 atoms, 36 k-points): 6 s (bands at 17 k-points) and 15 s (bands at 39 k-points) on 4 vCPUs (AMD EPYC).", "Our DFT code, r²SCAN DFPT Γ-point phonons, permittivity and Born charges with their ground state (8 atoms, 75 k-points, 6×6×6 k-mesh for the density and further k-points of its own for the field's response): 44 s on 16 vCPUs (AMD EPYC).", "pydefect, finite-size charge corrections, 2 runs: 2 s each on 4 vCPUs (AMD EPYC)."]}}